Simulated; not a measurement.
{"formula": "Na2CuMnO4", "space_group": "P2/m", "property": "magnetic ground state among collinear orders", "method": {"name": "r²SCAN+U (U = 3 eV on Cu and 1.7 eV on Mn)", "program": "dft", "known_error": "On oxides and halides with a U in our tests, it told rightly whether a magnet has a net moment or is an antiferromagnet in 158 of 184, missed measured ordered moments by 0.3 μB on average, and gave an order to 10 of 11 that really have none. Its competing phases and elements may have used any of our builds. Put on one zero, their energies agreed within 0.13 meV per atom in nine of ten, but about one magnetic run in fifty ended in another state."}, "notes": ["The moments are spins alone, and a site's is that within a sphere whose radius is about 0.4 of its atom's shortest bond.", "A label such as O1 counts that element's sites, in the structure's order.", "In our tests on oxides, the gap in r²SCAN with a U missed measured ones by 0.5 eV on average, and was about as often too wide as too narrow."], "caution": "Some of these results are doubtful; see the notes after them.", "structure": {"cell": {"a": 5.864, "b": 2.807, "c": 5.946, "beta": 116.46}, "sites": [["Na", "1a", 0, 0, 0], ["Na", "1f", 0, 0.5, 0.5], ["Cu", "1e", 0.5, 0.5, 0], ["Mn", "1g", 0.5, 0, 0.5], ["O", "2m", 0.3084, 0, 0.8009], ["O", "2n", 0.2731, 0.5, 0.3142]], "relaxed_in": "r²SCAN+U (U = 3 eV on Cu and 1.7 eV on Mn)", "starting_structure": "a calculated one from the Alexandria database"}, "values": {"magnetic_order": "antiferromagnetic", "kind_of_order_is_decided_in_this_method": true, "net_moment_μB_per_formula_unit": 0.0, "site_moments_μB": {"Mn": [3.27, -3.27], "O1": [0.05, -0.05]}, "list_of_orders": [{"order": "the ground state's order (spins opposed in all of the Mn–Mn pairs at 2.81 Å, none at 5.86 Å and all at 5.94 Å)", "energy_meV_per_magnetic_atom": -46}, {"order": "spins opposed in all of the Mn–Mn pairs at 2.81 Å, all at 5.86 Å and all at 5.94 Å", "energy_meV_per_magnetic_atom": -46}, {"order": "spins opposed in all of the Mn–Mn pairs at 2.81 Å, all at 5.86 Å and none at 5.94 Å", "energy_meV_per_magnetic_atom": -44}, {"order": "spins opposed in all of the Mn–Mn pairs at 2.81 Å, none at 5.86 Å and none at 5.94 Å", "energy_meV_per_magnetic_atom": -43}, {"order": "parallel spins", "energy_meV_per_magnetic_atom": 0}]}, "ground_state": {"method": "r²SCAN+U", "program": "dft", "energy_above_hull_meV_per_atom": 76}, "notes_on_the_results": {"notes": ["By their coarse meshes of k-points, the list's energies can be several meV off.", "Spins are opposed in all of the Mn–Mn pairs at 2.81 Å. The spins form alternating (011) layers, 2.5 Å apart.", "This is the lowest state found from nine collinear starts. The list's distances and energies, per Mn, are from rougher runs with fewer k-points, on the structure relaxed from parallel spins. With the two compared states relaxed and with the full k-points, this state lies 47 meV per Mn below parallel spins. The list leaves out further states, from −24 up.", "The electrons with a U may settle in several states, and this is the lowest that a search found in this cell."]}}